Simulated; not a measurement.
{"formula": "CuF2", "space_group": "C2/m", "property": "electric field gradients and quadrupole couplings", "method": {"name": "r²SCAN+U (U = 3 eV on Cu)", "program": "dft", "known_error": "In our tests on 74 crystals, none a known magnet or with a U, 83 quadrupole couplings lay typically 10% from the measured ones, but small ones can be far off, and in four salts with nearly degenerate d orbitals Fe's Mössbauer splittings were mostly 1.6 to 3 times too large."}, "notes": ["The gradients are for atoms at rest. Vzz is the tensor's principal value of largest size. A coupling is the size of eQVzz/h, for the isotope's tabulated quadrupole moment Q (Stone, IAEA, INDC(NDS)-0833, 2021). A site's number counts its element's sites in the structure's order.", "The gradients are those of the magnetic state, whose order, uneven filling of the orbitals or slight distortion can give a site a gradient or an asymmetry that the structure's symmetry forbids. Where it makes a site's atoms differ, the largest is given. An NQR line leaves out the hyperfine field of that order, which would split it.", "The remaining notes are on the crystal's structure and ground state.", "In our tests on five chlorides and bromides, the gap in r²SCAN with a U was up to 1.5 eV too narrow. We have tested no fluoride, whose gap may be several eV too narrow.", "r²SCAN+U can choose the wrong magnetic order, or give one to a crystal that really has none.", "With a U, an order of the d orbitals can distort a crystal far more than it really does."], "caution": "The crystal's structure or ground state is in some doubt; see the notes after the results.", "structure": {"cell": {"a": 5.63, "b": 8.285, "c": 4.418, "beta": 90.17}, "sites": [["Cu", "2a", 0, 0, 0], ["Cu", "4h", 0, 0.3275, 0.5], ["F", "4i", 0.3617, 0, 0.2675], ["F", "8j", 0.1392, 0.1648, 0.7497]], "relaxed_in": "r²SCAN+U (U = 3 eV on Cu)", "starting_structure": "a calculated one from the Alexandria database"}, "values": {"sites": {"Cu1": {"Vzz_1e21_V_per_m2": -22.9, "asymmetry": 0.01, "Vzz_axis": "at 89° to its shortest bond (to F)", "isotope": "63Cu", "quadrupole_coupling_size_MHz": 122, "highest_NQR_line_MHz": 61.0}, "Cu2": {"Vzz_1e21_V_per_m2": -22.3, "asymmetry": 0.06, "Vzz_axis": "at 90° to its shortest bond (to F)", "isotope": "63Cu", "quadrupole_coupling_size_MHz": 119, "highest_NQR_line_MHz": 59.4}, "F1": {"Vzz_1e21_V_per_m2": -9.75, "asymmetry": 0.09}, "F2": {"Vzz_1e21_V_per_m2": 11.5, "asymmetry": 0.78}}}, "ground_state": {"method": "r²SCAN+U", "program": "dft", "energy_above_hull_meV_per_atom": 26, "magnetic_order": "antiferromagnetic"}, "notes_on_the_results": {"notes": ["By Löwdin's projections, Cu1's d orbitals hold 9.15 electrons, and dxy + dx²−y² − (dxz + dyz)/2 − dz² is −0.78, with z along the axis of Vzz; Cu2's d orbitals hold 9.16 electrons, and dxy + dx²−y² − (dxz + dyz)/2 − dz² is −0.77, with z along the axis of Vzz. These counts move charge from anions to cations, so they compare only between sites with like neighbours, and to about 0.03 electron. A positive imbalance makes Vzz more positive, but uneven p orbitals, which aren't counted, often outweigh it.", "The remaining notes are on the crystal's structure and ground state.", "The crystal's relaxation began in space group P-31m with 9 atoms in the primitive cell, and didn't keep that symmetry.", "The crystal lies 26 meV per atom above another structure of this formula, a measured one (COD 1533167) in space group P2_1/c.", "The electrons with a U may settle in several states, and this is the lowest that a search found in this cell."]}, "run_times": {"this_property": ["r²SCAN+U single point with electric field gradients (18 atoms, 180 k-points, spin-polarised): 20 s on 16 vCPUs (AMD EPYC).", "r²SCAN+U single point (18 atoms, 180 k-points, spin-polarised): 30 s on 16 vCPUs (AMD EPYC).", "Together these used 13 vCPU-minutes."]}}